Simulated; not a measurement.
{"formula": "Mg2ZrCu", "space_group": "P4mm", "property": "electric field gradients and quadrupole couplings", "method": {"name": "r²SCAN", "program": "dft", "known_error": "In our tests on 74 crystals, none a known magnet or with a U, 83 quadrupole couplings lay typically 10% from the measured ones, but small ones can be far off, and in four salts with nearly degenerate d orbitals Fe's Mössbauer splittings were mostly 1.6 to 3 times too large."}, "notes": ["The gradients are for atoms at rest. Vzz is the tensor's principal value of largest size. A coupling is the size of eQVzz/h, for the isotope's tabulated quadrupole moment Q (Stone, IAEA, INDC(NDS)-0833, 2021). A site's number counts its element's sites in the structure's order.", "The gradients are those of the magnetic state, whose order, uneven filling of the orbitals or slight distortion can give a site a gradient or an asymmetry that the structure's symmetry forbids. Where it makes a site's atoms differ, the largest is given. An NQR line leaves out the hyperfine field of that order, which would split it.", "The remaining notes are on the crystal's structure and ground state.", "r²SCAN can give a metal moments that are too large, or that the real one lacks, and can choose the wrong order."], "caution": "Some of these results are doubtful; see the notes after them.", "structure": {"cell": {"a": 3.114, "c": 8.028}, "sites": [["Mg", "1a", 0, 0, 0], ["Mg", "1b", 0.5, 0.5, 0.2906], ["Zr", "1a", 0, 0, 0.5865], ["Cu", "1b", 0.5, 0.5, 0.802]], "relaxed_in": "r²SCAN", "starting_structure": "a calculated one from the Alexandria database"}, "values": {"sites": {"Mg1": {"Vzz_1e21_V_per_m2": -0.06, "asymmetry": 0.0, "isotope": "25Mg", "quadrupole_coupling_size_MHz": 0.308, "highest_NQR_line_MHz": 0.092}, "Mg2": {"Vzz_1e21_V_per_m2": -0.54, "asymmetry": 0.0, "isotope": "25Mg", "quadrupole_coupling_size_MHz": 2.61, "highest_NQR_line_MHz": 0.784}, "Zr": {"Vzz_1e21_V_per_m2": 1.25, "asymmetry": 0.0, "isotope": "91Zr", "quadrupole_coupling_size_MHz": 5.33, "highest_NQR_line_MHz": 1.6}, "Cu": {"Vzz_1e21_V_per_m2": -0.52, "asymmetry": 0.0, "Vzz_axis": "along c", "isotope": "63Cu", "quadrupole_coupling_size_MHz": 2.76, "highest_NQR_line_MHz": 1.38}}}, "ground_state": {"method": "r²SCAN", "program": "dft", "energy_above_hull_meV_per_atom": 42, "magnetic_order": "ferromagnetic", "kind_of_order_is_decided_in_this_method": false}, "notes_on_the_results": {"notes": ["By Löwdin's projections, Cu's d orbitals hold 9.75 electrons, and dxy + dx²−y² − (dxz + dyz)/2 − dz² is 0.00, with z along the axis of Vzz. These counts move charge from anions to cations, so they compare only between sites with like neighbours, and to about 0.03 electron. A positive imbalance makes Vzz more positive, but uneven p orbitals, which aren't counted, often outweigh it.", "At Mg1, Mg2 and Zr, a coarser mesh of k-points may change the gradient by up to a quarter, or by 0.04 × 10²¹ V/m² where it is small.", "The remaining notes are on the crystal's structure and ground state.", "The crystal's relaxation began in space group Pmm2 with 4 atoms in the primitive cell, and ended within 0.03 Å of the higher symmetry of space group P4mm.", "Another structure of this formula, one from Alexandria in space group I4/mmm, lies 27 meV per atom below the crystal.", "The magnetic order is undecided, since the lowest states are too close to rank with confidence."]}, "run_times": {"this_property": ["r²SCAN single point with electric field gradients, 2 runs (4 atoms, spin-polarised): 54 s (4,732 k-points) and 2.9 min (12,500 k-points) on 16 vCPUs (Intel Xeon).", "r²SCAN single point (4 atoms, 3,072 k-points, spin-polarised): 3.2 min on 4 vCPUs (Intel Xeon).", "Together these used 73 vCPU-minutes."]}}